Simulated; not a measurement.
{"formula": "GaAlP2S8", "space_group": "P222", "property": "phonon spectrum", "method": {"name": "harmonic phonons by finite displacements in r²SCAN+rVV10", "program": "Our DFT code for the forces and phonopy 4.13 for the interpolation, with our own scripts for the force constants and sums", "known_error": "In our tests of r²SCAN, 11 of 136 crystals with a measured structure had an imaginary mode, and in 7 crystals whose lowest mode was at 20i to 73i cm⁻¹, VASP's lay within 9 cm⁻¹ of it."}, "notes": ["The force constants are from frozen waves at 8 distinct wavevectors, on a superlattice that is at least 11 Å across.", "The LO–TO splitting is from Born charges and ε∞ found by perturbation theory in our DFT code with r²SCAN.", "The optical frequencies at Γ are without the shift of the longitudinal modes.", "The zone's boundary is listed only where a wave doubles the cell.", "The dispersion's lines are in the reciprocal axes of the conventional cell, and run from Γ up to the wave that doubles the primitive cell. A point with * is interpolated, which is least sure for the lowest branches, and can make a real mode imaginary. At ζ = 0 the longitudinal modes have their shift for that direction.", "A negative frequency is an imaginary one.", "Wavevectors q are in the reciprocal axes of the conventional cell.", "The remaining notes are on the crystal's structure and ground state.", "The gap in r²SCAN+rVV10 is typically 20 to 30% too narrow, by our tests."], "caution": "Some of these results are doubtful; see the notes after them.", "structure": {"cell": {"a": 5.649, "b": 5.728, "c": 9.343}, "sites": [["Ga", "1a", 0, 0, 0], ["Al", "1f", 0.5, 0, 0.5], ["P", "1c", 0, 0.5, 0], ["P", "1d", 0, 0, 0.5], ["S", "4u", 0.2128, 0.2781, 0.1168], ["S", "4u", 0.2252, 0.2051, 0.6199]], "relaxed_in": "r²SCAN+rVV10", "starting_structure": "a calculated one, made by putting other elements into a structure from the Materials Project or the Crystallography Open Database and relaxing it with the learned potential PET-OMat"}, "values": {"has_imaginary_modes": true, "most_imaginary_frequency_cm-1": -15, "most_imaginary_at": "q = (0, 1/2, 0)", "highest_frequency_cm-1": 597, "optical_frequencies_at_gamma_cm-1": [34, 47, 54, 78, 85, 107, 112, 140, 140, 146, 152, 197, 206, 210, 216, 287, 318, 331, 341, 341, 354, 378, 394, 403, 422, 426, 451, 539, 557, 558, 570, 577, 595], "highest_longitudinal_frequency_at_gamma_cm-1": 597, "frequencies_at_zone_boundary_cm-1": {"q = (0, 1/2, 0)": [-15, 35, 44, 44, 58, 72, 76, 84, 110, 127, 137, 142, 157, 186, 202, 205, 212, 213, 216, 323, 325, 341, 354, 381, 384, 394, 403, 425, 436, 451, 544, 549, 572, 586, 590, 591], "q = (1/2, 0, 0)": [9, 33, 40, 44, 44, 79, 91, 95, 111, 115, 117, 133, 144, 193, 209, 209, 224, 229, 231, 288, 316, 333, 341, 377, 391, 400, 408, 416, 422, 543, 549, 555, 564, 570, 571, 587], "q = (0, 0, 1/2)": [16, 28, 35, 35, 36, 40, 62, 104, 106, 107, 133, 144, 145, 159, 197, 206, 210, 215, 287, 319, 331, 341, 341, 354, 378, 394, 403, 423, 426, 451, 548, 557, 561, 574, 579, 595], "q = (0, 1/2, 1/2)": [21, 39, 42, 56, 57, 60, 74, 78, 110, 136, 144, 145, 145, 187, 202, 204, 209, 216, 216, 323, 325, 341, 354, 380, 384, 394, 403, 425, 436, 451, 543, 555, 564, 585, 590, 591], "q = (1/2, 0, 1/2)": [26, 35, 38, 38, 65, 66, 92, 99, 101, 106, 121, 142, 142, 197, 206, 208, 224, 229, 230, 288, 317, 333, 341, 377, 391, 400, 408, 415, 422, 538, 552, 555, 564, 570, 574, 584], "q = (1/2, 1/2, 0)": [46, 60, 62, 71, 81, 83, 83, 95, 97, 105, 134, 141, 184, 199, 203, 205, 218, 223, 226, 229, 324, 326, 378, 379, 390, 401, 407, 414, 434, 535, 555, 559, 573, 574, 579, 581], "q = (1/2, 1/2, 1/2)": [49, 57, 59, 73, 78, 80, 85, 88, 111, 112, 133, 133, 183, 199, 205, 206, 215, 224, 227, 230, 324, 326, 378, 379, 391, 401, 407, 414, 434, 534, 555, 563, 570, 573, 578, 582]}, "dispersion_cm-1": {"(ζ, 0, 0)": {"ζ = 0": [0, 0, 0, 34, 47, 54, 78, 85, 107, 112, 139, 140, 146, 152, 197, 206, 210, 216, 287, 318, 331, 341, 343, 354, 378, 394, 403, 423, 426, 506, 539, 558, 568, 570, 577, 597], "ζ = 1/24*": [-1, 6, 13, 37, 47, 54, 78, 85, 107, 112, 139, 140, 145, 152, 197, 206, 210, 216, 287, 318, 331, 339, 342, 357, 378, 394, 403, 423, 426, 507, 539, 558, 568, 570, 577, 597], "ζ = 1/4*": [12, 26, 36, 44, 54, 77, 79, 106, 107, 119, 125, 130, 139, 149, 197, 207, 219, 224, 288, 295, 317, 332, 341, 378, 380, 397, 405, 420, 422, 526, 541, 558, 568, 569, 573, 593], "ζ = 1/2": [9, 33, 40, 44, 44, 79, 91, 95, 111, 115, 117, 133, 144, 193, 209, 209, 224, 229, 231, 288, 316, 333, 341, 377, 391, 400, 408, 416, 422, 543, 549, 555, 564, 570, 571, 587]}, "(0, ζ, 0)": {"ζ = 0": [0, 0, 0, 34, 47, 54, 78, 85, 107, 112, 139, 140, 146, 152, 197, 206, 210, 216, 299, 318, 331, 341, 341, 354, 394, 403, 407, 423, 426, 451, 539, 557, 570, 577, 589, 595], "ζ = 1/4*": [10, 22, 35, 39, 56, 76, 94, 96, 98, 105, 137, 141, 142, 155, 200, 209, 211, 216, 265, 319, 329, 341, 354, 360, 394, 398, 403, 425, 431, 451, 541, 553, 571, 581, 590, 593], "ζ = 1/2": [-15, 35, 44, 44, 58, 72, 76, 84, 110, 127, 137, 142, 157, 186, 202, 205, 212, 213, 216, 323, 325, 341, 354, 381, 384, 394, 403, 425, 436, 451, 544, 549, 572, 586, 590, 591]}, "(0, 0, ζ)": {"ζ = 0": [0, 0, 0, 34, 47, 55, 78, 85, 108, 112, 140, 141, 146, 152, 197, 206, 210, 216, 287, 319, 331, 341, 341, 354, 378, 394, 403, 423, 426, 451, 548, 557, 558, 577, 579, 595], "ζ = 1/4*": [11, 15, 20, 35, 43, 50, 68, 96, 107, 111, 135, 144, 145, 156, 197, 206, 210, 215, 287, 319, 331, 341, 341, 354, 378, 394, 403, 423, 426, 451, 548, 557, 560, 576, 579, 595], "ζ = 1/2": [16, 28, 35, 35, 36, 40, 62, 104, 106, 107, 133, 144, 145, 159, 197, 206, 210, 215, 287, 319, 331, 341, 341, 354, 378, 394, 403, 423, 426, 451, 548, 557, 561, 574, 579, 595]}}, "density_of_states": {"bin_width_cm-1": 40, "percent_of_modes": [5, 12, 11, 10, 3, 11, 2, 3, 7, 9, 9, 1, 1, 6, 12], "percent_imaginary": "<0.1"}, "mean_frequency_cm-1": null, "zero_point_energy_meV_per_atom": null, "vibrational_entropy_J_per_K_mol_atoms": null, "isochoric_heat_capacity_J_per_K_mol_atoms": null}, "ground_state": {"method": "r²SCAN+rVV10", "program": "our DFT code", "energy_above_hull_meV_per_atom": 38, "magnetic_order": "none"}, "notes_on_the_results": {"notes": ["There are imaginary modes at 1 of the 8 wavevectors that were calculated. The lowest calculated mode is 15i cm⁻¹ at q = (0, 1/2, 0). It has 77% of its kinetic energy on S and 12% on P. S moves furthest. So the crystal would probably distort at 0 K, unless zero-point motion prevents it. Heat can make such a structure stable, which harmonic phonons can't show.", "The sums over the modes don't count as values, since they need every mode to be real. With every imaginary mode taken as a real one of the same size, the sums over the zone give a mean frequency of 278 cm⁻¹, a zero-point energy of 51.8 meV per atom, and at 298 K an entropy of 27.4 and a heat capacity of 20.7 J/(K·mol of atoms). The lowest gap in the spectrum runs from 408 to 414 cm⁻¹.", "The remaining notes are on the crystal's structure and ground state.", "The crystal's relaxation moved far from the starting structure."]}, "run_times": {"this_property": ["Our DFT code, r²SCAN+rVV10 single point (12 atoms, 64 k-points): 20 s on 4 vCPUs (AMD EPYC).", "Our DFT code, r²SCAN+rVV10 single point, 90 runs: from 6 s (12 atoms, 64 k-points) to 16 s (24 atoms, 32 k-points) on 16 vCPUs (AMD EPYC), summing to 17 min.", "Our DFT code, r²SCAN DFPT permittivity and Born charges with their ground state (12 atoms, 75 k-points, further k-points of its own for the field's response): 16 s on 16 vCPUs (AMD EPYC).", "phonopy, phonon spectrum and thermal properties from given force constants (12 atoms): 3 s on 4 vCPUs (AMD EPYC).", "phonopy, phonon density of states from given force constants (12 atoms): 2 s on 4 vCPUs (AMD EPYC).", "phonopy, phonon dispersion from given force constants (12 atoms): 2 s on 4 vCPUs (AMD EPYC).", "Together these used 4.6 vCPU-hours."]}}